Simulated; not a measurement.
{"fragment": "cyclo[CCCCHCHCH]", "formula": "C6H3", "face": "Rh(100)", "about": "Part of a network of reactions for the thermal atomic layer deposition of Rh on itself. The slab was cut from the crystal at rev-vdW-DF2's lattice (a = 3.811 Å), and is 7.6 Å thick, with its lowest 60% of atoms held. In rev-vdW-DF2 its surface energy is 14% above that of the lowest face that was tried, (111). In rev-vdW-DF2's tests of this slab with Cl, CO and an adatom, a finer k-mesh than the energies' moved an energy of adsorption by up to 0.01 eV (0.6%), a wider cell (where the site was the same) by 0.007 eV (0.4%), and more held layers by 0.02 eV (1.1%), where the percentages are of those energies' mean size.", "method": "Plane-wave PAW DFT. rev-vdW-DF2 made the structures and vibrations, from starts that learned potentials proposed, and r²SCAN+rVV10, optB88-vdW and RPBE are single points on those structures. optB88-vdW is close kin to rev-vdW-DF2, so their agreement shows little, and RPBE has no dispersion, so it binds large fragments too weakly. A star marks what is adsorbed. Each fragment is alone in its cell on a clean face, where a film that grows is crowded and rough. Energies are electronic, with no zero-point energy unless they say so. The slab is Rh80, with its lowest 48 atoms held, in a cell of 1.16 nm² by 25 Å, with a dipole correction. Its k-mesh is 2×2 shifted for structures and 3×3 for energies, which are extrapolated from a Gaussian smearing of 0.2 eV. Each energy had a search for lower electronic states. rev-vdW-DF2's also tested for a magnet, and the other methods have spin only where it found one. Free molecules and solids were relaxed in rev-vdW-DF2 too, in cells and meshes of their own, and each method has one cutoff for them and the slab. Atoms count as bonded within 1.22 times the sum of their covalent radii plus 0.1 Å, and hollows of different stacking aren't told apart. Wavenumbers are with the slab held still, so by the reduced mass the stretch of a bond to one of its atoms is too low, by up to about half where that atom is much the lighter.", "search": "The learned potential PET-MAD relaxed 112 starts, which were made by docking it at random sites. It then tried 96 changes to the lowest. Another learned potential relaxed 144 more starts. DFT relaxed 5 of the proposed structures.", "known_errors": ["Against 9 binding energies of H, O and small molecules on Ru, Rh and Ir, derived from measurements, the mean absolute error was 0.33 eV (29% of the mean size) in rev-vdW-DF2, 0.49 (43%) in r²SCAN+rVV10, 0.33 (29%) in optB88-vdW and 0.29 (25%) in RPBE. In rev-vdW-DF2, all of them were too strong. RPBE's error is mostly that of NH₃ and two alkanes, which it binds too weakly or not at all. In rev-vdW-DF2, 7 differences between them of over 0.2 eV (0.61 on average) were 25% off, and 100% had the right sign. So rev-vdW-DF2 missed our pass mark (0.2 eV and 25%, with differences under 50% off and 85% right in sign). Trends between faces are barely tested. No measured case had a halogen, a precursor or a large ligand, or was on Mo or a compound.", "A random 75 early fragments were searched again, about three times as hard and from another seed. In rev-vdW-DF2 that found a state over 0.1 eV lower (3% of a mean formation energy) in 6 of them, by at most 0.8 eV. The larger ones among them had had about 50 to 65 starts on PET-MAD, where later ones have 112."], "first_starts_that_became_something_else_on_PET-MAD": {"cyclo[CCCCHCCH]* + H*": 4, "CCHCHCHCC*": 2, "cyclo[CCCCCHCH]* + H*": 2, "CCHCH(CH)CC*": 2, "others": 3}, "formation_energy_eV": {"reaction": "6 CH4(g) → cyclo[CCCCHCHCH]* + 10.5 H2(g)", "rev-vdW-DF2": 7.05, "r²SCAN+rVV10": 7.8, "optB88-vdW": 7.08, "RPBE": 8.94, "range": "1.89 eV, 24% of their mean size (0.75 eV without RPBE)", "signs": "agree"}, "in_rev-vdW-DF2": {"bonded": "C to 2 Rh (×2); C to 1 Rh (×2)", "bonds_to_the_slab_Å": {"C1–Rh(s)": [2.01, 2.16], "C2–Rh(s)": [1.97], "C7–Rh(s)": [2.42], "C9–Rh(s)": [2.0, 2.16]}, "own_bonds_Å": {"C1–C2": 1.39, "C2–C3": 1.41, "C3–H4": 1.09, "C3–C5": 1.39, "C5–H6": 1.09, "C5–C7": 1.43, "C7–H8": 1.09, "C1–C9": 1.43, "C7–C9": 1.43}, "bader_charge_e": -0.45, "bader_charges_e": {"C1": -0.19, "C2": -0.16, "C3": 0.01, "H4": 0.06, "C5": -0.01, "H6": 0.05, "C7": -0.06, "H8": 0.06, "C9": -0.2}, "work_function_eV": {"clean": 5.37, "with_it": 4.88}, "d_band_centre_of_the_bonded_atoms_when_clean_eV": -1.69, "largest_move_of_a_slab_atom_Å": 0.18, "wavenumbers_cm-1": "81 121 195 232 255 361 423 444 558 620 640 705 821 906 916 946 1001 1045 1132 1234 1302 1313 1416 1433 3068 3082 3092", "poses_and_their_eV_above_it_on_the_structures_mesh": [["C to 2 Rh (×2); C to 1 Rh (×2)", 0.0], ["C to 4 Rh; C to 2 Rh (×2)", 0.05], ["C to 2 Rh (×3); C to 1 Rh", 0.19]], "structure_Å": "C1 0.00 0.00 1.41; C2 -1.07 0.66 2.02; C3 -1.82 0.10 3.07; H4 -2.61 0.65 3.58; C5 -1.66 -1.27 3.27; H6 -2.28 -1.77 4.01; C7 -0.78 -2.06 2.47; H8 -0.68 -3.13 2.69; C9 0.09 -1.43 1.53; Rh(s) 1.31 0.76 0.09; Rh(s) -1.49 0.86 0.10; Rh(s) -1.45 -2.03 0.14; Rh(s) 1.35 -1.99 0.09"}, "run_times": ["a search for a fragment's poses with the learned potential PET-MAD (89 atoms): 544 s on 16 vCPUs (AMD EPYC).", "relaxations with a learned potential, and not DFT (89 atoms): 20 s on one shared H100.", "rev-vdW-DF2 relaxation of a slab, 6 runs (80 to 89 atoms): 67 to 311 s each on 16 vCPUs (AMD EPYC, Intel Xeon).", "rev-vdW-DF2 single point on a slab, with a search for lower electronic states, 4 runs (80 to 89 atoms): 36 to 848 s each on 16 vCPUs (AMD EPYC, Intel Xeon).", "r²SCAN+rVV10 single point on a slab, with a search for lower electronic states, 2 runs (80 to 89 atoms): 157 to 293 s each on 16 vCPUs (AMD EPYC).", "optB88-vdW single point on a slab, with a search for lower electronic states, 2 runs (80 to 89 atoms): 129 to 292 s each on 16 vCPUs (Intel Xeon).", "RPBE single point on a slab, with a search for lower electronic states, 2 runs (80 to 89 atoms): 124 to 153 s each on 16 vCPUs (Intel Xeon).", "rev-vdW-DF2 force constants of an adsorbate by finite differences in the DFT code, 2 runs (89 atoms): 733 to 1,935 s each on 16 vCPUs (Intel Xeon)."]}